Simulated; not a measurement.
{"film": "amorphous In–Ga oxide (In:Ga = 2:1)", "defect": "an oxygen vacancy", "method": "Plane-wave PAW DFT in VASP 6.6.1, with the potentials In_d, Ga_d_GW, Zn, O and H, at 450 eV, in a periodic amorphous cell of about 72 metal atoms, made self-consistent at the one k-point (¼, ¼, ¼). Each run begins with a rough one in PBEsol, which in a charged cell gives a BRMIX warning, as it starts from neutral atoms. Every run is a single point at a structure that r²SCAN relaxed in our DFT code, in a cell that a learned potential had quenched. A defect's structure is a minimum from a search about one site. It needn't be the lowest there, nor its charge the stable one. The cell has one defect for about 100 O, and a uniform background cancels any charge. Its O are matched to the perfect film's by the least movement, which also names any vacant site, and a distance from the defect is from the nearest of that site and its H. r²SCAN and LAK are meta-GGAs, and HSE06 is a screened hybrid. A quadrupole coupling, as NMR sees it, is C_Q = eQV_zz/h, where V_zz is the largest principal value in size of the electric field gradient at the nucleus, with the atoms at rest and no spin. η is that tensor's asymmetry, from 0 to 1, and near 1 the sign of C_Q means little. Q is 2.85783 for ²H, −25.58 for ¹⁷O, 772 for ¹¹⁵In, 107 for ⁷¹Ga and 122 for ⁶⁷Zn, in mb (Pyykkö, Mol. Phys. 116, 1328, 2018), the last good to 8%. The cores are frozen, so their polarisation is left out. The atoms described are any H, any hydroxyl's O, the nearest metal to any H on metal and, where electrons are trapped, the nearby metal or pair of metals whose spheres gain most s electrons in r²SCAN. Beside an H, those must also match the metals that hold the electrons in our DFT code. If that leaves no O or no metal, the most changed one is added, which is that within 4 Å whose 1s level the defect moves most, up or down. In, Ga and Zn count as bonded to O within 2.65, 2.35 and 2.5 Å, and to H within 2.45, 2.2 and 2.25, and H to O within 1.3.", "film's_making": "The film is modelled by 8 cubic, periodic and stoichiometric cells of 180 atoms, with no surface and no hydrogen of their own. A learned potential cooled each from a melt, at 10 K/ps from 1,900 to 700 K, at no pressure. r²SCAN relaxed the cells to zero pressure, though a cube keeps a shear stress of about 1 GPa, and aged them: it put a vacancy (neutral, and +2) or a proton at each O, or a hydride beside each metal atom, relaxed, undid that and relaxed again, and kept any form that was over 0.04 eV lower with no O–O or metal–metal bond. A wider search can still find lower ones. A sputtered or ALD film isn't made so, and its structure may differ.", "known_errors": "Against PySCF's r²SCAN with all electrons in 11 small molecules, the gradients at In, Ga and Zn were on average 10 to 12% too small with the usual potentials, and 2 to 4% with semicore ones, which free the next s and p shells. With either they were about 4% too small at O, and 3% too large at H. In four cells of amorphous InGaZnO₄, semicore potentials raised In's by 10%, Ga's by 9% and Zn's by 4%. No value here is corrected for that. In five defects' cells with the usual potentials, a cutoff of 600 eV or four k-points moved an element's in r²SCAN by under 1% on average. No larger cell was tried, and no second code has repeated a film.", "lab_check": "Against seven measured couplings of Zn, Ga and O in crystalline oxides and hydroxides, r²SCAN's median miss was 20%, which misses our bar of 15%, LAK's 20% and HSE06's 18%. r²SCAN's were 20 to 26% too small at three Ga, 43% at the one Zn, and up to 17% too large at three O. With semicore potentials, which we tried afterwards, its median miss was 18%. We found none at In or H, or in a film.", "series": "Quadrupole couplings: oxygen vacancies in amorphous In–Ga oxide (In:Ga = 2:1)", "cell": {"name": "cell 7, site 161", "atoms_with_no_defect": "In48 Ga24 O108", "side_Å": 13.21, "film's_density_g/cm³": 6.44}, "charge": "+2", "metals_about_the_vacant_site_in_the_perfect_film": "In3", "atoms_within_4_Å_of_the_defect_or_described_below,_by_their_numbers_in_this_cell,_xyz_in_Å": "the vacant site: 0.00 0.00 0.00; In 35: 1.99 -0.85 -0.13; O 171: 1.57 0.33 1.56; In 38: -0.38 0.51 2.26; In 9: -1.30 0.09 -2.15; O 166: -1.27 1.96 -1.38; O 89: -2.04 -0.61 1.69; O 84: 1.83 -1.44 -2.10; O 161: -0.82 -3.00 -0.52; O 92: -1.08 2.50 1.70; O 172: 1.60 -2.61 1.26; O 146: 3.11 1.08 -0.75; In 43: -2.56 -2.20 0.27; O 167: -2.90 -1.03 -1.47; In 26: -0.34 3.41 -0.10; O 138: 0.16 0.10 -3.50; O 122: -0.14 -1.22 3.64; O 90: 1.97 3.28 0.81; In 14: 3.28 1.68 1.51", "nuclei": [{"nucleus": "¹⁷O of atom 171", "is": "the most changed O within 4 Å", "neighbours_(and_how_many_O_each_metal_has)": "In at 2.08 Å (5 O), In at 2.11 Å (5 O), In at 2.18 Å (6 O)", "from_the_defect_Å": 2.24, "in_the_perfect_film": "In at 2.10 Å (6 O), In at 2.19 Å (6 O), In at 2.34 Å (6 O), In at 2.38 Å (6 O)", "moved_from_there_Å": 0.57, "in_the_perfect_film_in_r²SCAN": {"C_Q_MHz": -2.96, "η": 0.48}, "C_Q_MHz": {"r²SCAN": 5.51, "LAK": 5.17, "HSE06": 5.76}, "η": {"r²SCAN": 0.29, "LAK": 0.29, "HSE06": 0.3}}, {"nucleus": "¹¹⁵In of atom 9", "is": "the most changed metal within 4 Å", "neighbours": "O at 1.99, 2.03, 2.07 and 2.22 Å; nearest metal Ga at 3.00 Å", "from_the_defect_Å": 2.51, "in_the_perfect_film": "O at 2.03, 2.05, 2.06 and 2.13 Å; nearest metal Ga at 3.28 Å", "moved_from_there_Å": 0.46, "in_the_perfect_film_in_r²SCAN": {"C_Q_MHz": -165, "η": 0.58}, "C_Q_MHz": {"r²SCAN": 473, "LAK": 465, "HSE06": 501}, "η": {"r²SCAN": 0.35, "LAK": 0.36, "HSE06": 0.36}}], "other_atoms_within_4_Å": {"columns": "the atom (and its neighbours), its distance from the defect in Å, C_Q in MHz in the perfect film in r²SCAN, the same here in r²SCAN, LAK and HSE06, and η here in r²SCAN", "rows": ["In 35 (5 O, was 6 O) 2.17 -316 -219 -215 -235 0.80", "In 38 (5 O, was 6 O) 2.34 133 79 79 85 0.64", "O 166 (In3) 2.71 5.75 6.65 6.18 6.97 0.30", "O 89 (In3Ga) 2.72 -1.06 -2.53 -2.33 -2.70 0.44", "O 84 (In2Ga) 3.14 4.85 5.75 5.40 6.01 0.74", "O 161 (In3) 3.15 3.77 -3.20 -2.91 -3.46 0.55", "O 92 (In3Ga) 3.21 -2.04 2.03 1.85 2.18 0.66", "O 172 (In4) 3.31 2.50 2.94 -2.74 3.12 0.96", "O 146 (In3Ga) 3.37 -4.19 -3.61 -3.42 -3.73 0.19", "In 43 (6 O) 3.39 223 197 195 208 0.84", "O 167 (In4) 3.42 -1.57 -2.44 -2.37 -2.50 0.40", "In 26 (6 O) 3.43 221 -232 -229 -246 0.79", "O 138 (InGa2) 3.51 4.32 -4.73 -4.40 -4.95 0.95", "O 122 (In3Ga) 3.84 -2.78 -2.57 -2.47 -2.69 0.35", "O 90 (In2Ga2) 3.91 -1.18 -1.40 -1.39 -1.40 0.76", "In 14 (6 O) 3.99 199 -200 -197 -209 0.62"]}, "run_times": ["r²SCAN ground state, with core levels and field gradients, in VASP, 2 runs (179 to 180 atoms): 723 to 745 s each on 16 vCPUs (AMD EPYC, Intel Xeon).", "LAK ground state, with core levels and field gradients, in VASP (179 atoms): 918 s on 16 vCPUs (AMD EPYC).", "HSE06 ground state, with core levels and field gradients, in VASP (179 atoms): 2,919 s on 16 vCPUs (AMD EPYC)."]}